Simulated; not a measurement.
{"formula": "CaHg2CdF8", "space_group": "I-4m2", "property": "Bader charges", "method": {"name": "r²SCAN, with Bader's analysis of the density", "program": "our DFT code", "known_error": "In our tests on over 100 crystals, our DFT code's and VASP's mean charges of an element differed by 0.01 e in the median, and by about 0.3 e at most, in perchlorates, where our DFT code's match a calculation with all the electrons."}, "notes": ["A Bader charge is not an oxidation state: in a salt it's usually smaller, and in an alloy it also counts how the atoms share the space.", "Our own script averages the atoms' charges, and gives any maximum of the density on a bond between two like atoms of a non-metal or metalloid to those atoms.", "The values leave out spin–orbit coupling.", "The remaining notes are on the crystal's structure and ground state.", "The gap of a halide in r²SCAN is typically 25 to 35% too narrow, by our tests.", "With spin–orbit coupling a gap in r²SCAN is usually too narrow, so it needn't be nearer the real one than the gap without."], "values": {"mean_charges_e": {"Ca": 1.7, "Hg": 1.37, "Cd": 1.54, "F": -0.75}, "mean_basin_volumes_Å3": {"Ca": 11.4, "Hg": 17.1, "Cd": 13.9, "F": 13.2}}, "structure": {"cell": {"a": 5.488, "c": 10.953}, "sites": [["Ca", "2a", 0, 0, 0], ["Hg", "2b", 0, 0, 0.5], ["Hg", "2c", 0, 0.5, 0.25], ["Cd", "2d", 0, 0.5, 0.75], ["F", "16j", 0.2424, 0.2507, 0.8747]], "relaxed_in": "r²SCAN", "starting_structure": "a calculated one from the Alexandria database"}, "ground_state": {"method": "r²SCAN", "program": "our DFT code", "energy_above_hull_meV_per_atom": 2, "magnetic_order": "none"}, "run_times": {"this_property": ["Our DFT code, r²SCAN single point with Bader charges (12 atoms, 245 k-points): 14 s on 4 vCPUs (Intel Xeon)."]}}